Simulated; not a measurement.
{"formula": "Bi2Te2Se", "space_group": "R-3m", "property": "point defect", "of": {"defect": "Mn on Bi's site"}, "method": {"name": "r²SCAN+rVV10 supercell at one k-point, searched from several starting structures in PBEsol, corrected for its size, and set against HSE06's band edges", "program": "VASP 6.6.1, with our DFT code for the band edges and the permittivity, and pydefect 0.10.1 for the correction", "known_error": "Twenty-nine levels of Ti to Cu, nearly all in tetrahedral semiconductors, were 0.2 eV from measured ones on average, but both in gaps of over 3.5 eV were 0.8 too high; formation energies were 0.5 eV off for Schottky and Frenkel pairs, nearly all in halides, and a like calculation of neutral oxygen vacancies was 0.8 eV off."}, "notes": ["Charges from +4 to −2 were calculated, in a supercell of 50 atoms whose images lie 11.4 Å apart. There, at one mean-value k-point, away from Γ, VASP relaxed 39 defect structures with PBEsol, and then, with r²SCAN+rVV10, the best at each charge that the defect held. A relaxation stops, often at its first step in the second functional, once it is predicted to gain under 4 meV more in the first or 8 meV in the second, and that gain is counted. One that runs out of steps may have up to 50 meV left. The size correction (after Kumagai and Oba) uses a static permittivity of 18 to 83 by axis.", "Where Mn has a partly filled d or f shell, its levels are less sure, since r²SCAN misplaces such a shell.", "The remaining notes are on the crystal's structure and ground state.", "The ground state's two gaps alone don't show whether spin–orbit coupling has inverted the bands.", "Without spin–orbit coupling, the gap in r²SCAN+rVV10 of a compound of Pb, Bi or Po can be far wider than the real one, as it is in PbTe and Bi₂Te₃.", "With spin–orbit coupling a gap in r²SCAN+rVV10 is usually too narrow, unless the bands are inverted, so it needn't be nearer the real one than the gap without."], "caution": "Some of these results are doubtful; see the notes after them.", "structure": {"cell": {"a": 4.303, "c": 30.935}, "sites": [["Bi", "6c", 0, 0, 0.3931], ["Te", "6c", 0, 0, 0.2168], ["Se", "3a", 0, 0, 0]], "relaxed_in": "r²SCAN+rVV10", "starting_structure": "a calculated one from the Materials Project"}, "values": {"host_band_gap_eV": 0.71, "stable_charges": [1, 0, -1], "transition_levels": [{"charges": "+1/0", "above_valence_band_eV": 0.05, "below_conduction_band_eV": 0.66}, {"charges": "0/-1", "above_valence_band_eV": 0.11, "below_conduction_band_eV": 0.59}], "formation_energy_with_fermi_level_at_valence_band_top_eV": {"+1": 0.8, "0": 0.85, "-1": 0.96}, "formation_energy_with_fermi_level_in_mid_gap_eV": 0.61, "growth_for_these_energies": {"favours_the_defect": "most", "chemical_potentials_from_elements_at_0_K_eV": {"Mn": -1.48, "Bi": -0.67}, "in_equilibrium_with": ["elemental Te", "solid Bi₂Te₃ from the Materials Project", "solid MnSe from the Materials Project"]}, "unpaired_electrons": {"+1": 3, "0": 4, "-1": 5}}, "ground_state": {"method": "r²SCAN+rVV10", "program": "our DFT code", "energy_above_hull_meV_per_atom": 0, "magnetic_order": "none"}, "notes_on_the_results": {"notes": ["Aligned by the mean electrostatic potential, HSE06's valence-band top lies 0.15 eV below r²SCAN+rVV10's, and its conduction-band bottom 0.04 eV above r²SCAN+rVV10's, whose gap is 0.51 eV with the supercell's settings. These values leave out spin–orbit coupling, which narrows the ground state's gap by 0.31 eV. Unless it is said below, a deep level stays put while those edges move, so its depth changes by that edge's shift.", "At a charge of +1, with three unpaired electrons and 82% of the atoms' spin on one Mn, it has 3 Se at 2.60 Å and 3 Te at 2.82 to 2.84 Å, where Bi had 3 Te at 3.04 Å and 3 Se at 3.10 Å, and lies 0.3 Å off the site. At a charge of 0, with four unpaired electrons and 90% of the atoms' spin on one Mn, it has 3 Se at 2.57 to 2.72 Å and 3 Te at 2.78 to 2.94 Å, where Bi had 3 Te at 3.04 Å and 3 Se at 3.10 Å, and lies 0.3 Å off the site. At a charge of −1, with five unpaired electrons and 96% of the atoms' spin on one Mn, it has 3 Se at 2.76 to 2.83 Å and 3 Te at 2.93 to 2.97 Å, where Bi had 3 Te at 3.04 Å and 3 Se at 3.10 Å, and lies 0.3 Å off the site.", "With the Fermi level at the valence-band top, the formation energy is 3.66 eV at a charge of +4, 3.17 eV at +2 and 5.00 eV at −2. By these runs those charges are never stable, and in a larger cell the defect may not keep them.", "Elemental Mn is taken as antiferromagnetic, body-centred cubic δ-Mn. That came out below α-Mn, the real form at room temperature, in the collinear magnetic orders that we calculated.", "The level (+1/0) lies inside r²SCAN's own valence band, and would leave the gap if it moved with that edge to HSE06's. The level (+1/0) lies so near the valence-band top that the charge +1 may not be stable. The charge 0 is stable by only 0.03 eV, which is within this method's error, so it may not be stable at all. Places off the site weren't searched at a charge of +4, and so small an ion may lie lower at one. Only the nearest neighbours are listed, so longer bonds may be left out."]}, "run_times": {"this_property": ["Our DFT code, r²SCAN single point, 2 runs (5 atoms): 3 s (64 k-points) and 4 s (338 k-points) on 4 vCPUs (AMD EPYC).", "Our DFT code, r²SCAN single point with band energies, 3 runs (5 atoms): from 6 s (147 k-points, bands at 3 k-points) to 7 s (147 k-points, bands at 88 k-points) on 4 vCPUs (AMD EPYC), summing to 19 s.", "Our DFT code, HSE06 single point with band energies (5 atoms, 100 k-points, bands at 4 k-points): 6.5 min on 16 vCPUs (AMD EPYC).", "Our DFT code, r²SCAN DFPT Γ-point phonons, permittivity and Born charges with their ground state (5 atoms, 338 k-points, further k-points of its own for the field's response): 79 s on 16 vCPUs (AMD EPYC).", "pydefect, finite-size charge corrections, 37 runs: 2 to 4 s each on 4 vCPUs (AMD EPYC), summing to 99 s.", "Its runs, timed or not, include those on the perfect crystal, and any on an element, but not those behind its hull of competing phases."]}}